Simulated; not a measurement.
{"subject": "Diffusion of one Mn adatom on Al(100)", "series": ["Adatoms on Al(100), in which the adatom changes", "Mn adatoms on metals' fcc (100) faces, in which the substrate's metal changes"], "substrate": "The cell has Al₈₀ and one adatom, in 11.28 × 11.28 Å at 90°, and is 23.5 Å high. It was cut from the fcc crystal (a = 3.990 Å in r²SCAN+rVV10), with close-packed rows along x, and its lowest 32 atoms are held. The clean slab was relaxed in each semilocal method, also from one random shake, which found nothing lower by over 0.02 eV. No other reconstruction was tried, whatever the real face does.", "method": {"r²SCAN+rVV10": "Plane-wave PAW in the DFT code, with a cutoff of 510 eV (the middle of a smooth one), 3 × 3 k-points centred on Γ, Gaussian smearing of 0.15 eV extrapolated to zero, and a dipole correction. Spin is collinear, with a free moment. Each site and saddle is converged to 0.03 eV/Å on DFT's own forces, and each saddle's DFT curvature along its path is negative or nearly zero, unless a doubt says otherwise. Forces had an SCF tolerance of 1e-6 eV an atom, which is looser than the default. Each energy had the default, and the program's search for lower electronic states.", "PBEsol": "Converged in the same way at its own lattice constant (+0.6%), with a cutoff of 420 eV. Its points began at r²SCAN+rVV10's, and it had no search of its own for other sites or paths.", "RPBE": "Converged in the same way at its own lattice constant (+1.9%), with a cutoff of 420 eV. Its points began at r²SCAN+rVV10's, and it had no search of its own for other sites or paths.", "search": "The learned potential PET-OMat-S v1.0.0, corrected to this case's 20 r²SCAN+rVV10 points, proposed the structures. From 4 unlike places it found 1 site and traced 1 path between sites, and 2 exchanges with one surface atom, of which DFT followed the lowest if it came within about 0.6 eV of the hops. Every energy here is DFT's, but which sites a saddle joins, and the stability of each point in other directions, rest on that corrected potential.", "left_out": "The energies have no zero-point or thermal part, and no spin–orbit coupling. The cell is neutral, and the surface has no defects but those named."}, "known_errors": ["Against 87 measured barriers on flat faces, mostly of metals, r²SCAN+rVV10's median error is 26% (0.08 eV), more often too high than too low, which misses our mark of 20%. Between cases that share an adatom or a substrate and differ by over 0.1 eV, it has the right order in 169 of 186 pairs, with a mean error of 47% of the mean difference. The measurements have errors too, and those of different laboratories sometimes differ severalfold. On the 67 that all three have, the median errors are 25% in r²SCAN+rVV10, 26% in PBEsol and 19% in RPBE.", "Against 26 measured adsorption energies of metal atoms, nearly all on metals, r²SCAN+rVV10's median error is 26% (0.53 eV; always guessing the measured median gives 15%), and it binds too strongly in 21. That misses our mark of 10%.", "A harder search from other starts, begun on another potential, was made for 24 random cases of this sort. It changed none of 31 barriers by over 0.03 eV, and 2 more had a value in only one of the searches. Rearranged structures are only met by chance, and it met one over 0.1 eV below the usual search's lowest in 1 of those cases. In one its lowest site was 1.6 eV (20%) higher.", "In 15 random cases on flat metals, two more layers with a finer k-mesh and more vacuum changed barriers by a mean of 0.01 eV (2% of their mean size) and at most 0.03 eV, and adsorption energies by a mean of 0.04 eV (1% or less of their mean size) and at most 0.14 eV. In 1 case the larger cell gave no barrier. In one more the two cells' lowest sites were unlike structures, 2.8 eV apart.", "In 11 random cases on flat metals, a wider cell changed barriers by a mean of 0.01 eV (3% of their mean size) and at most 0.07 eV, and adsorption energies by a mean of 0.04 eV (1% of their mean size) and at most 0.11 eV. In one more the two cells' lowest sites were unlike structures, 1.1 eV apart."], "meanings": "An adsorption energy is from the clean slab and the free atom, and is negative where the atom binds. A barrier for hopping is the highest saddle on the lowest route that was found from the adatom's lowest site to a copy of it, less that site's energy. A structure counts as rearranged, and not as a site, if an atom of the slab has left its place, or if the adatom lies over 2 Å below where it would touch the slab from above (by covalent radii). In an exchange the adatom takes a surface atom's place, and that atom becomes the adatom. Its barrier also counts from the lowest site.", "energies_eV": {"barrier for hopping, in the easiest direction": {"r²SCAN+rVV10": 0.768, "PBEsol": 1.064, "RPBE": 0.854}, "barrier for exchange with a surface atom": {"r²SCAN+rVV10": 0.302, "PBEsol": 0.101, "RPBE": 0.147}, "adsorption energy": {"r²SCAN+rVV10": -2.669, "PBEsol": -3.345, "RPBE": -2.55}}, "agreement_between_methods": ["The barrier for hopping spans 0.296 eV among these 3 methods, or 33% of their mean size.", "The adsorption energy spans 0.795 eV among these 3 methods, or 28% of their mean size.", "Of the easiest hop and exchange, exchange is lower in r²SCAN+rVV10, PBEsol and RPBE.", "They agree on the sign of each energy that more than one of them gives."], "rates_per_second": {"about": "At 25, 100, 250 and 400 °C, for crossing one copy of that saddle from the site that its barrier counts from, by transition-state theory with no tunnelling or recrossing. Every method takes r²SCAN+rVV10's prefactors, which treat the adatom alone, on a held slab, as a quantum harmonic oscillator. The prefactors haven't been checked against measurements, and an error of 0.1 eV in a barrier changes a rate 49-fold at 25 °C and 5.6-fold at 400 °C.", "hopping, in the easiest direction": {"prefactor": "6.5e12, 6.4e12, 6.3e12, 6.3e12 (from vibrations of 3.7, 4.9 and 4.9 THz at the site, and 3.6 and 4.0 THz across the saddle)", "r²SCAN+rVV10": "6.8e-1, 2.7e2, 2.5e5, 1.1e7", "PBEsol": "6.7e-6, 2.7e-2, 3.6e2, 6.8e4", "RPBE": "2.4e-2, 1.9e1, 3.8e4, 2.5e6", "fastest_over_slowest": "1.0e5, 9.9e3, 7.1e2, 1.6e2"}, "exchange with a surface atom": {"prefactor": "6.5e12, 6.4e12, 6.3e12, 6.3e12 (assumed to be that for hopping in the easiest direction, so these rates may be tenfold off or more)", "note": "The barrier is under 3 kT from 250 °C in PBEsol, and from 400 °C in RPBE. The motion is then no longer by separate hops, and the rate is only a scale.", "r²SCAN+rVV10": "5.1e7, 5.3e8, 7.8e9, 3.5e10", "PBEsol": "1.3e11, 2.8e11, 6.7e11, 1.1e12", "RPBE": "2.1e10, 6.6e10, 2.4e11, 5.0e11", "fastest_over_slowest": "2.5e3, 5.2e2, 86, 32"}}, "routes_in_r²SCAN+rVV10": {"barrier for hopping, in the easiest direction": "Routes of this height span the whole plane. On the corrected potential one of them has 1 move, of 2.8 Å, and advances by (0.0, -2.8) Å.", "barrier for exchange with a surface atom": "On the corrected potential the Al atom that is pushed out ends 3.9 Å from where the adatom was."}, "sites_and_saddles_in_r²SCAN+rVV10": {"lowest site": {"place": "a fourfold hollow", "nearest_neighbours_A": "4 Al at 2.56", "height_over_the_clean_slab's_outermost_atom_A": 1.38, "most_displaced_atom_of_the_slab": "Al, by 0.17 Å", "adatom's_Hirshfeld_moment_muB": 4.14, "cell's_moment_muB": 3.75, "change_in_the_work_function_eV": -0.26, "atoms_around_the_adatom_A": "Mn 0.00 0.00 0.00; Al 1.53 1.53 -1.37; Al -1.53 1.53 -1.37; Al 1.53 -1.53 -1.37; Al -1.53 -1.53 -1.37; Al 0.00 0.00 -3.30"}, "saddle of the hop": {"energy_over_the_lowest_site_eV": 0.768, "place": "a bridge", "nearest_neighbours_A": "2 Al at 2.57", "height_over_the_clean_slab's_outermost_atom_A": 1.93, "most_displaced_atom_of_the_slab": "Al, by 0.19 Å", "adatom's_Hirshfeld_moment_muB": 4.88, "cell's_moment_muB": 4.68, "change_in_the_work_function_eV": -0.36, "adatom's_rough_share_of_the_motion_along_the_path": 0.93, "atoms_around_the_adatom_A": "Mn 0.00 0.00 0.00; Al 1.56 0.00 -2.04; Al -1.56 0.00 -2.04; Al -1.40 -2.81 -1.89; Al 1.40 -2.81 -1.89; Al -1.40 2.81 -1.89; Al 1.40 2.81 -1.89"}, "saddle of the exchange": {"energy_over_the_lowest_site_eV": 0.302, "nearest_neighbours_A": "2 Al at 2.46, 1 Al at 2.51, 1 Al at 2.60, 1 Al at 2.66", "height_over_the_clean_slab's_outermost_atom_A": 0.54, "most_displaced_atom_of_the_slab": "Al, by 1.21 Å, with its neighbours 1 Mn at 2.51, 1 Al at 2.53, 1 Al at 2.54, 1 Al at 2.78 Å", "adatom's_Hirshfeld_moment_muB": 3.77, "cell's_moment_muB": 3.53, "change_in_the_work_function_eV": -0.07, "adatom's_rough_share_of_the_motion_along_the_path": 0.56, "atoms_around_the_adatom_A": "Mn 0.00 0.00 0.00; Al 2.08 -1.23 -0.47; Al -1.25 2.07 -0.48; Al -1.77 -1.78 0.00; Al 1.79 1.80 -0.53; Al 0.42 0.43 -2.59; Al 0.36 -2.37 -2.42; Al -2.39 0.38 -2.44; Al 3.24 0.39 -2.61; Al 0.38 3.25 -2.61; Al -4.07 -0.86 -0.53"}, "end of the exchange": {"nearest_neighbours_A": "1 Al at 2.63, 1 Al at 2.69, 1 Al at 2.72, 2 Al at 2.73, 2 Al at 2.76, 2 Al at 2.90", "height_over_the_clean_slab's_outermost_atom_A": -0.18, "most_displaced_atom_of_the_slab": "Al, by 2.47 Å, with its neighbours 2 Al at 2.60, 1 Al at 2.63, 1 Mn at 2.63 Å", "place": "in the place of the atom that it pushed out", "adatom's_Hirshfeld_moment_muB": 3.66, "cell's_moment_muB": 2.72, "change_in_the_work_function_eV": -0.03, "atoms_around_the_adatom_A": "Mn 0.00 0.00 0.00; Al -1.43 1.43 1.69; Al 1.37 -1.37 -1.87; Al -1.46 1.46 -1.76; Al -1.45 -1.37 -1.87; Al 1.37 1.45 -1.87; Al -0.05 -2.76 0.15; Al 2.76 0.05 0.15; Al -2.90 -0.06 0.15; Al 0.06 2.90 0.15; Al -0.05 0.05 -3.88; Al 2.77 -2.77 0.18; Al -2.88 -2.81 0.16; Al 2.81 2.88 0.16"}}, "clean_surface": {"work_function_eV": {"r²SCAN+rVV10": 4.42, "PBEsol": 4.35, "RPBE": 4.24}}, "free_atom": {"moment_muB": {"r²SCAN+rVV10": 5.0, "PBEsol": 5.0, "RPBE": 5.0}}, "run_times": ["r²SCAN+rVV10 relaxation of a bulk metal in the DFT code (1 atoms): 7 s on 8 vCPUs (AMD EPYC).", "r²SCAN+rVV10 relaxation of a clean slab (80 atoms): 103 s on 16 vCPUs (AMD EPYC).", "search for sites and paths on the learned potential PET-OMat-S v1.0.0 (81 atoms): 174 s on 8 vCPUs (AMD EPYC).", "r²SCAN+rVV10 single points that steer the search in the DFT code, 5 runs (81 atoms): 72 to 198 s each on 16 vCPUs (AMD EPYC, AMD EPYC 9755, Intel Xeon Platinum 8488C).", "search for sites and paths on the learned potential PET-OMat-S v1.0.0, corrected to the DFT points so far, 3 runs (81 atoms): 107 to 176 s each on 8 vCPUs (AMD EPYC, Intel Xeon).", "r²SCAN+rVV10 points that settle a minimum, and its search for lower states, in the DFT code, 2 runs (81 atoms): 292 to 987 s each on 16 vCPUs (Intel Xeon).", "r²SCAN+rVV10 points that settle a saddle, and its search for lower states, in the DFT code, 2 runs (81 atoms): 369 to 818 s each on 16 vCPUs (Intel Xeon).", "r²SCAN+rVV10 single point of a clean slab, with the search for lower states, in the DFT code (80 atoms): 321 s on 16 vCPUs (AMD EPYC 9755).", "r²SCAN+rVV10 states of a free atom in the DFT code (1 atoms): 39 s on 8 vCPUs (AMD EPYC).", "r²SCAN+rVV10 single points for the adatom's vibrations in the DFT code, 2 runs (81 atoms): 340 to 425 s each on 16 vCPUs (Intel Xeon 6975P-C, Intel Xeon Platinum 8488C).", "PBEsol relaxation of a bulk metal in the DFT code (1 atoms): 5 s on 8 vCPUs (AMD EPYC).", "PBEsol relaxation of a clean slab, 2 runs (80 atoms): 9 to 56 s each on 16 vCPUs (AMD EPYC).", "PBEsol single point of a clean slab, with the search for lower states, in the DFT code (80 atoms): 77 s on 16 vCPUs (AMD EPYC).", "PBEsol states of a free atom in the DFT code (1 atoms): 10 s on 8 vCPUs (AMD EPYC).", "PBEsol points that settle a minimum, and its search for lower states, in the DFT code (81 atoms): 239 s on 16 vCPUs (Intel Xeon).", "PBEsol points that settle a saddle, and its search for lower states, in the DFT code, 2 runs (81 atoms): 170 to 361 s each on 16 vCPUs (AMD EPYC, Intel Xeon).", "RPBE relaxation of a bulk metal in the DFT code (1 atoms): 6 s on 8 vCPUs (AMD EPYC).", "RPBE relaxation of a clean slab, 2 runs (80 atoms): 12 to 65 s each on 16 vCPUs (AMD EPYC).", "RPBE single point of a clean slab, with the search for lower states, in the DFT code (80 atoms): 87 s on 16 vCPUs (AMD EPYC).", "RPBE states of a free atom in the DFT code (1 atoms): 13 s on 8 vCPUs (AMD EPYC).", "RPBE points that settle a minimum, and its search for lower states, in the DFT code (81 atoms): 147 s on 16 vCPUs (AMD EPYC).", "RPBE points that settle a saddle, and its search for lower states, in the DFT code, 2 runs (81 atoms): 189 to 508 s each on 16 vCPUs (AMD EPYC, Intel Xeon)."]}